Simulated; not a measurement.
{"formula": "FeSb3(PO4)4", "space_group": "Pm", "property": "altermagnetism and spin splitting", "method": {"name": "r²SCAN+U (U = 2.5 eV on Fe)", "program": "dft", "known_error": "Its classing of a given order agreed with a second analysis for all 137 antiferromagnets in our tests, so it is as sure as the calculated order and structure."}, "notes": ["The values leave out spin–orbit coupling.", "The remaining notes are on the crystal's structure and ground state.", "In our tests on oxides, the gap in r²SCAN with a U missed measured ones by 0.5 eV on average, and was about as often too wide as too narrow.", "r²SCAN+U can choose the wrong magnetic order, or give one to a crystal that really has none."], "values": {"is_altermagnet": false, "largest_spin_moment_within_a_sphere_μB": 3.91}, "structure": {"cell": {"a": 4.979, "b": 6.547, "c": 9.931, "beta": 96.97}, "sites": [["Fe", "1a", 0.0132, 0, -0.0032], ["Sb", "1a", 0.0824, 0, 0.4424], ["Sb", "1b", 0.5879, 0.5, 0.1082], ["Sb", "1b", 0.6787, 0.5, 0.5931], ["P", "1a", 0.6054, 0, 0.1762], ["P", "1a", 0.6871, 0, 0.6853], ["P", "1b", 0.0245, 0.5, 0.8977], ["P", "1b", 0.0808, 0.5, 0.3726], ["O", "1a", 0.2979, 0, 0.1532], ["O", "1a", 0.6961, 0, 0.3295], ["O", "1a", 0.7706, 0, 0.8386], ["O", "1a", 0.9589, 0, 0.6219], ["O", "1b", 0.0159, 0.5, 0.742], ["O", "1b", 0.3848, 0.5, 0.3816], ["O", "1b", 0.7226, 0.5, 0.9277], ["O", "1b", 0.9664, 0.5, 0.2231], ["O", "2c", 0.163, 0.3041, 0.9584], ["O", "2c", 0.5227, 0.1895, 0.6388], ["O", "2c", 0.7339, 0.1785, 0.1039], ["O", "2c", 0.9657, 0.3198, 0.452]], "relaxed_in": "r²SCAN+U (U = 2.5 eV on Fe)", "starting_structure": "a calculated one from the Alexandria database"}, "ground_state": {"method": "r²SCAN+U", "program": "dft", "energy_above_hull_meV_per_atom": 73, "magnetic_order": "antiferromagnetic"}, "notes_on_the_results": {"notes": ["In the calculated order, spins are opposed in all of the Fe–Fe pairs at 4.98 Å and in all at 6.55 Å. The real crystal's pattern can be another.", "It isn't an altermagnet, since a translation takes one spin's atoms to the other's, which makes the two spins' bands the same at every k-point. None of the orders that were searched is one."]}}